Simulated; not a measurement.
{"formula": "Ta11Ru", "space_group": "Immm", "property": "surface energy and work function", "of": {"face": "(0 0 1)", "terminations": ["3 Ta, with Ta at 0.09 Å beneath it as cut", "Ta3Ru, with 3 Ta at 2.27 Å beneath it as cut"]}, "method": {"name": "r²SCAN on a slab", "program": "dft", "known_error": "In our r²SCAN tests, work functions were 0.2 eV too low on average and up to 0.7 (37 faces of 16 crystals), and five elements' mean surface energies within 21% of measurement; compounds' are untested."}, "notes": ["The surface stress is rough: in our test on one face of a metal, it went from 0.8 to 1.9 N/m with the mesh and the thickness.", "The cut breaks 39.3 Ta–Ta (2.81 to 3.25 Å) and 13.1 Ta–Ru (2.78 to 3.31 Å) bonds per nm², for the two new faces together.", "The slab's two sides differ, so its energy and stress are their means, and any pair of numbers is in the order of the terminations.", "The slab is bare and stoichiometric. A learned potential (PET-OMat) chose its cut and starting positions, from which r²SCAN relaxed it, with its middle held. A reconstruction may have been missed, and no other thickness was tried.", "The values leave out spin–orbit coupling."], "values": {"mean_surface_energy_J_per_m2": 2.64, "work_function_eV": [4.91, 4.54], "mean_tensile_surface_stress_averaged_over_directions_N_per_m": 3.2, "outer_atoms_move_out_from_slab_middle_A": [{"Ta": -0.1}, {"Ta": -0.05, "Ru": -0.22}]}, "structure": {"cell": {"a": 4.637, "b": 6.578, "c": 13.833}, "sites": [["Ta", "2a", 0, 0, 0], ["Ta", "4h", 0, 0.2419, 0.5], ["Ta", "4i", 0, 0, 0.3296], ["Ta", "4j", 0.5, 0, 0.1642], ["Ta", "8l", 0, 0.254, 0.1635], ["Ru", "2d", 0.5, 0, 0.5]], "relaxed_in": "r²SCAN", "starting_structure": "a guess, made by putting other elements into another crystal's structure, and relaxing or resizing it with learned potentials", "slab": {"atoms": 24, "thickness_A": 13.8, "surface_cell": {"a": 4.64, "b": 6.58, "gamma": 90.0}}}, "ground_state": {"method": "r²SCAN", "program": "dft", "energy_above_hull_meV_per_atom": 17, "magnetic_order": "none"}, "run_times": {"this_property": ["The learned potential PET-OMat, first guess at the structure, which DFT may not use (12 atoms): 10 s on 4 vCPUs (AMD EPYC).", "The learned potential PET-OMat, screening and relaxations of candidate slabs, 3 runs (at most 112 atoms): from 23 s (1 face) to 2.8 min (15 faces) on 16 vCPUs, summing to 3.9 min.", "r²SCAN relaxation in a fixed cell, 4 runs (cell with vacuum): from 32 s (24 atoms, 48 k-points, 5 steps) to 64 s (48 atoms, 24 k-points, 7 steps) on 16 vCPUs (AMD EPYC), summing to 3.1 min.", "r²SCAN single point, 8 runs: from 24 s (12 atoms, 924 k-points) to 59 s (24 atoms, 84 k-points, cell with vacuum) on 16 vCPUs (AMD EPYC), summing to 5.6 min.", "Together these used 3.4 vCPU-hours.", "These runs were for 4 cuts of its faces together."]}}